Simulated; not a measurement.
{"material": "amorphous Zr₅₀Bi₄₀Ti₁₀ oxide", "nominal_atomic_percent": {"Bi": 14.29, "O": 64.29, "Ti": 3.57, "Zr": 17.86}, "how_its_cells_were_made": "The learned potential PET-MAD-S 1.6 cooled 6 melts of about 98 atoms (starting temperature 3900 to 4100 K) at 85 to 260 K/ps, with its pressure corrected to DFT's, to 45% of their starting temperature, and then to 300 K in a few ps. VASP, in r²SCAN+rVV10 without spin, then relaxed each glass's atoms and volume at 0 K. Springs kept the hot anions from pairing. So fast a quench leaves more disorder than a real glass has, and the composition may really crystallise or unmix.", "cells": 6, "density": {"method": "The volume that VASP's r²SCAN+rVV10 gave after the learned potential's quench.", "known_error": "It was 4% from the measured density (root mean square) in 45 oxide glasses and dense films.", "g_per_cm3": 6.81}, "thermal_conductivity": {"method": "Calculated by the harmonic theory of Allen and Feldman, in r²SCAN+rVV10 without spin, by our plane-wave PAW DFT code. That relaxed each cell's atoms again at its volume, to 0.003 eV/Å, and found its force constants by perturbation theory, at 500 eV and Γ. They were interpolated to 4×4×4 wavevectors, with the long-ranged forces of the Born charges. A mode's diffusivity sums its couplings to the others by the heat flux, and we gave that sum's delta function a Gaussian's standard deviation of 0.99 to 1 meV, which is four spacings of the lower half of the modes. The modes have Bose–Einstein statistics, and the structure is frozen at every temperature. Anharmonicity, the long free paths of sound waves, any electrons' heat and a film's interfaces are left out.", "known_error": "It usually reads low, and it failed its check on films. For about 55 bulk oxide glasses at room temperature, it gave a median 0.8 of the measured value, and 0.65 to 1.1 for eight in ten. About a quarter of those were measured as diffusivities, which we multiplied by our own heat capacities. For 19 oxide and nitride films the median was 0.8 too, but that range was 0.5 to 1.6, and it predicted the changes between one laboratory's films no better than assuming none. In–Zn and In–Ga–Zn oxides read 0.45 to 0.75, and no oxide of Hf or Zr could be checked. Other temperatures are nearly unchecked, and the cold values can be much lower still, as Si₃N₄'s was at 100 K.", "numerical_tests": "In tests on three to fourteen oxide cells each, other k-points, a higher cutoff or HSE06 moved the value at 300 K by under 2%. Twice the atoms moved Al₂O₃'s by 2%, and SiO₂'s by −1 ± 8%. VASP's force constants, with our own sum, agreed within 3% in two cells.", "cautions": ["Some of these results are doubtful; see the notes after them."], "at_300_k_w_per_m_k": 0.751, "its_standard_error_over_the_cells": 0.02, "by_cell_at_300_k_w_per_m_k": {"1": 0.695, "2": 0.737, "3": 0.753, "4": 0.735, "5": 0.773, "6": 0.811}, "thermal_diffusivity_at_300_k_mm2_per_s": 0.325, "by_temperature_w_per_m_k": {"100 K": 0.359, "150 K": 0.51, "200 K": 0.621, "250 K": 0.697, "300 K": 0.751, "400 K": 0.815, "500 K": 0.85, "600 K": 0.871}, "notes_on_the_results": {"cautions": ["In cell 2, some interpolated modes away from Γ are imaginary, and are left out."]}}, "minimum_thermal_conductivity": {"method": "Cahill and Pohl's formula, for comparison, with the speeds of sound from Voigt's averages of VASP's r²SCAN+rVV10 elastic constants. For those a learned potential proposed how the ions follow a strain.", "known_error": "For about 75 oxides and nitrides, the value at 300 K was a median 1.0 times the measured one, and 0.7 to 1.6 for eight in ten. Such cells' Young's moduli average about a fifth under the measured ones, so the speeds are probably a tenth low.", "longitudinal_and_transverse_speeds_km_per_s": [4.31, 2.28], "at_300_k_w_per_m_k": 0.78, "at_high_temperature_w_per_m_k": 0.85}, "thermodynamics": {"method": "Our harmonic sums over the same r²SCAN+rVV10 modes of our DFT code, at constant volume.", "known_error": "They weren't checked against measurements. They leave out anharmonicity, expansion, the glass transition and the configurational entropy.", "heat_capacity_j_per_g_k": {"100 K": 0.153, "150 K": 0.223, "200 K": 0.275, "250 K": 0.313, "300 K": 0.34, "400 K": 0.373, "500 K": 0.391, "600 K": 0.402}, "vibrational_entropy_at_300_k_j_per_k_and_mole_of_atoms": 22.5, "zero_point_energy_mev_per_atom": 61.2}, "vibrations": {"method": "Our sums over the same harmonic r²SCAN+rVV10 modes and Allen–Feldman diffusivities of our DFT code, with the cells pooled. A participation ratio is 1 where all atoms share a mode's energy equally.", "known_error": "They weren't checked against measurements. In four cells of various glasses, VASP's wavenumbers agreed within about 5 cm⁻¹ (root mean square). So small a cell describes the lowest band poorly, and overstates a localised mode's participation ratio.", "columns": ["per cent of the modes", "their mean diffusivity in mm²/s", "per cent of the conductivity at 300 K", "their mean participation ratio at Γ", "per cent of the infrared intensity at Γ, by the Born charges of every cell"], "by_wavenumber_per_cm": {"0 to 50": [3.5, 0.548, 7.4, 0.14, 0.4], "50 to 100": [10.2, 0.317, 12.5, 0.18, 1.4], "100 to 150": [8.8, 0.326, 10.8, 0.32, 2.8], "150 to 200": [9.0, 0.338, 11.2, 0.37, 5.0], "200 to 250": [9.0, 0.33, 10.6, 0.38, 8.2], "250 to 300": [8.7, 0.322, 9.5, 0.4, 12.3], "300 to 350": [7.8, 0.321, 8.1, 0.39, 14.0], "350 to 400": [7.4, 0.319, 7.1, 0.37, 14.8], "400 to 450": [7.4, 0.317, 6.6, 0.34, 11.8], "450 to 500": [6.8, 0.302, 5.3, 0.32, 9.1], "500 to 550": [5.7, 0.293, 3.9, 0.3, 7.1], "550 to 600": [4.4, 0.293, 2.8, 0.28, 5.0], "600 to 650": [3.5, 0.314, 2.2, 0.26, 3.0], "650 to 700": [3.3, 0.248, 1.4, 0.24, 1.9], "700 to 750": [2.7, 0.16, 0.7, 0.16, 1.6], "750 to 800": [1.3, 0.11, 0.2, 0.08, 0.9], "800 to 850": [0.4, 0.036, 0.0, 0.05, 0.4], "850 to 900": [0.1, 0.069, 0.0, 0.02, 0.1]}}, "dielectric_response": {"method": "Perturbation theory in r²SCAN+rVV10 by our DFT code, on a shifted 2×2×2 mesh, with the ions' part from the harmonic modes at Γ. One soft mode can dominate that part in a cell, so these are medians over every cell.", "known_error": "These weren't themselves checked against measurements. In 356 oxide cells both constants were a median 2% above those of a method in VASP, whose static constant erred by about 25% against measured oxides. That one was 1.6 to 1.8 times too high for five of nine films with much La or Zr, and only 0.4 to 0.6 of the four highest measured constants, those of Nb₂O₅, SrTa₂O₆, LaLuO₃ and a bismuth borate.", "electronic_dielectric_constant": 5.07, "static_dielectric_constant": 31.6, "mean_born_charges_e": {"Bi": 4.2, "O": -2.65, "Ti": 4.96, "Zr": 5.25}}, "notes_on_the_results": {"remarks": ["1 of the 6 melts showed Bragg peaks at first, and ended amorphous only when cooled again, faster."]}, "run_times": ["r²SCAN+rVV10 relaxation, perturbation theory with a field and Allen–Feldman sums in our DFT code, 6 runs (98 to 101 atoms): 575 to 805 s each on 16 vCPUs (AMD EPYC)."]}